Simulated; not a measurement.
{"formula": "TlV3O8", "space_group": "P2_1/m", "property": "elastic stiffness", "method": {"name": "r²SCAN, from the stresses under strains of about 1% with the atoms relaxed, at 0 K", "program": "dft", "known_error": "In our tests of r²SCAN on semiconductors and insulators without moments, the bulk modulus was typically 6% from the measured one (167 crystals), and the shear modulus 4%, mostly too high (57)."}, "notes": ["The constants are the independent ones, in Voigt's notation, with x along a and y in the plane of a and b.", "The first three moduli are a polycrystal's, as Hill's means of Reuss's and Voigt's bounds, and they give the sound speeds and the Debye temperature. The hydrostatic bulk modulus is a single crystal's, in the limit of zero pressure. The minimum conductivity is Cahill's estimate of what vibrations alone would carry in the same solid fully disordered, at high temperature, and isn't the crystal's.", "An elastically stable crystal can still have unstable vibrations.", "The values leave out spin–orbit coupling.", "The remaining notes are on the crystal's structure and ground state.", "The gap in r²SCAN is typically 20 to 30% too narrow, by our tests."], "caution": "Some of these results are doubtful; see the notes after them.", "structure": {"cell": {"a": 5.016, "b": 8.409, "c": 7.85, "beta": 98.09}, "sites": [["Tl", "2e", 0.0274, 0.25, 0.4418], ["V", "2e", 0.0746, 0.25, 0.9291], ["V", "4f", 0.4442, 0.5544, 0.1838], ["O", "2e", 0.4114, 0.25, 0.7454], ["O", "2e", 0.8896, 0.25, 0.0777], ["O", "4f", 0.1207, 0.6005, 0.2262], ["O", "4f", 0.3185, 0.0879, 0.9946], ["O", "4f", 0.4232, 0.5634, 0.6688]], "relaxed_in": "r²SCAN", "starting_structure": "a measured one from the Crystallography Open Database"}, "values": {"bulk_modulus_GPa": 31.8, "shear_modulus_GPa": 15.0, "young_modulus_GPa": 38.8, "poisson_ratio": 0.3, "elastically_stable": true, "elastic_constants_GPa": {"C11": 90.1, "C12": 33.3, "C13": 11.8, "C22": 72.1, "C23": 7.3, "C33": 56.0, "C44": 2.5, "C55": 13.3, "C66": 40.7, "C15": 9.7, "C25": 9.5, "C35": 6.6, "C46": 3.5}, "density_g_per_cm3": 4.92, "hydrostatic_bulk_modulus_GPa": 27.7, "bulk_modulus_bounds_GPa": [27.7, 35.9], "shear_modulus_bounds_GPa": [7.6, 22.4], "universal_anisotropy_index": 10.0, "bulk_over_shear_modulus": 2.12, "young_moduli_along_x_y_z_GPa": [71.7, 56.9, 52.1], "linear_compressibilities_along_x_y_z_per_TPa": [6.8, 11.9, 17.5], "longitudinal_sound_speed_km_per_s": 3.25, "transverse_sound_speed_km_per_s": 1.75, "mean_sound_speed_km_per_s": 1.95, "debye_temperature_K": 243, "minimum_lattice_thermal_conductivity_W_per_m_K": 0.66}, "ground_state": {"method": "r²SCAN", "program": "dft", "energy_above_hull_meV_per_atom": 0, "magnetic_order": "none"}, "notes_on_the_results": {"notes": ["The crystal is so anisotropic that its polycrystal's shear modulus, and what follows from that, is only a rough guide.", "The remaining notes are on the crystal's structure and ground state.", "Learned potentials relaxed some other structures of this formula and put them higher, and DFT didn't calculate them, so one may still be lower."]}, "run_times": {"this_property": ["r²SCAN relaxation in a fixed cell for the elastic constants (24 atoms, 60 k-points, 7 steps): 59 s on 16 vCPUs (Intel Xeon).", "r²SCAN relaxation in a fixed cell for the elastic constants, 8 runs (24 atoms, 60 k-points): from 43 s (1 step) to 3.4 min (8 steps) on 4 vCPUs (Intel Xeon), summing to 16 min.", "Together these used 79 vCPU-minutes."]}}